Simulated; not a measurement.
{"formula": "BaPt2Ga", "space_group": "P6_3/mmc", "property": "plasma frequency and Fermi velocity", "method": {"name": "r²SCAN", "program": "The DFT code and BoltzTraP2 26.3.1", "known_error": "In our tests on 28 metals, its plasma frequencies missed the measured ones by 13% in the median and were mostly too high, most of all in the magnets Fe and FeSn, at 1.7 and 2.6 times the measured."}, "notes": ["BoltzTraP2 interpolated the bands from 3720 irreducible k-points. The sums over the Fermi surface are at 300 K, without spin–orbit coupling. The plasma frequency is Drude's, unscreened. All electrons are taken to have one mean free path λ, which isn't calculated. Correlations that make electrons heavier are left out."], "values": {"plasma_frequency_eV": 4.61, "rms_fermi_velocity_1e5_m_per_s": 7.05, "resistivity_times_mean_free_path_1e-16_ohm_m2": 17.4, "lowest_plasma_frequency_eV": 1.92, "highest_plasma_frequency_eV": 5.48, "resistivity_times_mean_free_path_along_best_axis_1e-16_ohm_m2": 12.6, "resistivity_times_mean_free_path_along_worst_axis_1e-16_ohm_m2": 70.8}, "structure": {"cell": {"a": 4.422, "c": 11.226}, "sites": [["Ba", "2c", "1/3", "2/3", 0.25], ["Pt", "4f", "1/3", "2/3", 0.5435], ["Ga", "2a", 0, 0, 0]], "relaxed_in": "r²SCAN", "starting_structure": "a calculated one from the Alexandria database"}, "ground_state": {"method": "r²SCAN", "program": "dft", "energy_above_hull_meV_per_atom": 65, "magnetic_order": "none"}, "notes_on_the_results": {"notes": ["The plasma frequency is 5.48 eV in the ab plane and 1.92 along c, with a root mean square of 4.61. On their own k-mesh, these sums have 0.39 states per eV and atom at the Fermi level.", "The resistivity times λ is 12.6 × 10⁻¹⁶ Ω m² in the ab plane and 70.8 along c, with a harmonic mean of 17.4."]}, "run_times": {"this_property": ["r²SCAN single point with band energies, 2 runs (8 atoms, 324 k-points): 19 s (bands at 48 k-points) and 26 s (bands at 108 k-points) on 4 vCPUs (Intel Xeon).", "r²SCAN single point with band energies, 11 runs (8 atoms, 324 k-points): from 8 s (bands at 240 k-points) to 57 s (bands at 1,240 k-points) on 16 vCPUs, summing to 4.0 min.", "BoltzTraP2, band interpolation and Boltzmann transport, 5 runs (8 atoms, 5 bands): from 4 s (48 irreducible k-points) to 16 s (1,449 irreducible k-points) on 4 vCPUs (AMD EPYC), summing to 36 s.", "BoltzTraP2, band interpolation and Boltzmann transport (8 atoms, 5 bands, 3,720 irreducible k-points): 70 s on 32 vCPUs (AMD EPYC).", "Together these used 1.8 vCPU-hours."]}}